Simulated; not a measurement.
{"formula": "Ba3Ir2O7", "space_group": "I4/mmm", "property": "electric field gradients and quadrupole couplings", "method": {"name": "r²SCAN", "program": "dft", "known_error": "These runs use the DFT code's usual PAW data, as the ground state did."}, "notes": ["The gradients are for atoms at rest. Vzz is the tensor's principal value of largest size. A coupling is the size of eQVzz/h, for the isotope's tabulated quadrupole moment Q (Stone, IAEA, INDC(NDS)-0833, 2021). A site's number counts its element's sites in the structure's order.", "Spin–orbit coupling is left out, which can move the gradients at and beside Ir. In our tests it moved some heavy elements' by next to nothing, and Bi's in Bi₂Se₃ by over half.", "The gradients are those of the magnetic state, whose order, uneven filling of the orbitals or slight distortion can give a site a gradient or an asymmetry that the structure's symmetry forbids. Where it makes a site's atoms differ, the largest is given. An NQR line leaves out the hyperfine field of that order, which would split it.", "The gradient at Ir depends on how its open d shell is filled, which spin–orbit coupling, left out here, can change. In our tests on four salts of Fe with nearly degenerate d orbitals, the splittings were mostly 1.6 to 3 times too large.", "The remaining notes are on the crystal's structure and ground state.", "Without a U, r²SCAN can turn an insulating oxide or halide with moments into a metal.", "The magnetic orders were compared without spin–orbit coupling, which is strong on Ir, and can change which is lowest.", "r²SCAN can give a metal moments that are too large, or that the real one lacks, and can choose the wrong order."], "caution": "Some of these results are doubtful; see the notes after them.", "values": {"sites": {"Ba1": {"Vzz_1e21_V_per_m2": 2.73, "asymmetry": 0.0, "isotope": "137Ba", "quadrupole_coupling_size_MHz": 15.6, "highest_NQR_line_MHz": 7.79}, "Ba2": {"Vzz_1e21_V_per_m2": -0.54, "asymmetry": 0.0, "isotope": "137Ba", "quadrupole_coupling_size_MHz": 3.06, "highest_NQR_line_MHz": 1.53}, "Ir": {"Vzz_1e21_V_per_m2": -7.78, "asymmetry": 0.0, "Vzz_axis": "along c (towards a neighbouring O)", "isotope": "191Ir", "quadrupole_coupling_size_MHz": 153, "highest_NQR_line_MHz": 76.7}, "O1": {"Vzz_1e21_V_per_m2": 14.2, "asymmetry": 0.0, "isotope": "17O", "quadrupole_coupling_size_MHz": 8.8, "highest_NQR_line_MHz": 2.64}, "O2": {"Vzz_1e21_V_per_m2": 11.2, "asymmetry": 0.0, "isotope": "17O", "quadrupole_coupling_size_MHz": 6.93, "highest_NQR_line_MHz": 2.08}, "O3": {"Vzz_1e21_V_per_m2": 14.8, "asymmetry": 0.08, "isotope": "17O", "quadrupole_coupling_size_MHz": 9.17, "highest_NQR_line_MHz": 2.75}}}, "structure": {"cell": {"a": 4.014, "c": 21.484}, "sites": [["Ba", "2a", 0, 0, 0], ["Ba", "4e", 0, 0, 0.1842], ["Ir", "4e", 0, 0, 0.4037], ["O", "2b", 0, 0, 0.5], ["O", "4e", 0, 0, 0.3095], ["O", "8g", 0, 0.5, 0.0958]], "relaxed_in": "r²SCAN", "starting_structure": "a calculated one from the Alexandria database"}, "ground_state": {"method": "r²SCAN", "program": "dft", "energy_above_hull_meV_per_atom": 55, "magnetic_order": "antiferromagnetic"}, "notes_on_the_results": {"notes": ["At Ir, a coarser mesh of k-points changes the gradient by 7%.", "By Löwdin's projections in the DFT code, Ir's d orbitals hold 7.03 electrons, and dxy + dx²−y² − (dxz + dyz)/2 − dz² is −0.07, with z along the axis of Vzz. These counts move charge from anions to cations, so they compare only between sites with like neighbours, and to about 0.03 electron. A positive imbalance makes Vzz more positive, but uneven p orbitals, which aren't counted, often outweigh it.", "The gradient at Ir is less sure than the known error says.", "At Ba1, Ba2, O1, O2 and O3, a coarser mesh of k-points may change the gradient by up to a quarter, or by 0.04 × 10²¹ V/m² where it is small."]}, "run_times": {"this_property": ["r²SCAN single point with electric field gradients (12 atoms, 1,024 k-points, spin-polarised): 5.7 min on 4 vCPUs (Intel Xeon).", "r²SCAN single point with electric field gradients on a coarser k-mesh as a check (12 atoms, 576 k-points, spin-polarised): 3.0 min on 4 vCPUs (Intel Xeon).", "r²SCAN single point (12 atoms, 576 k-points, spin-polarised): 34 s on 16 vCPUs (AMD EPYC).", "Together these used 44 vCPU-minutes."]}}